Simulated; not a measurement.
{"title": "A matched pair for the selective deposition of Mo: Mo(PhEt)₂, with pyridine as the inhibitor, on Mo(110) and on SiO₂", "precursor": "Mo(PhEt)₂ [bis(ethylbenzene)molybdenum]", "inhibitor": "pyridine", "co-reactant": "H₂ [hydrogen]", "series": ["Selective deposition: each precursor, after pyridine, on two surfaces. The first is bare Mo(110), and the second is amorphous SiO₂ with 4.1 OH per nm²", "Selective deposition: Mo(PhEt)₂ [bis(ethylbenzene)molybdenum], after each inhibitor, on two surfaces. The first is bare Mo(110), and the second is amorphous SiO₂ with 4.1 OH per nm²"], "method": "Plane-wave PAW DFT, on periodic slabs. Learned potentials quenched any glass and proposed the poses and paths, and r²SCAN+rVV10 refined the lowest, so it gives the structures, bond lengths and charges. The other functionals' energies are single points on those structures, with hybrids only where the slab has a gap. A lower pose or path may exist, and only a few sorts of first reaction were searched. On a layer those were up to three sorts at what is left of the surface, and one attack on the inhibitor.", "known_errors": "Such calculations failed our test of whether they predict a measured selectivity. A kinetic rule, which we fixed beforehand, turned their energies into a call of growth on one surface, on the other, or with no selectivity. It was right for 22 of 50 published cases (44%), where always saying “no selectivity” is right for 25. Of the 25 selective cases it got 6 and had 3 backwards, and it called 9 of the other 25 selective. Where all the functionals agreed it was right for 19 of 38. On 24 further cases it got 11, as does that same guess. This tests the slabs, the energies and that rule together, and says nothing of any one energy's accuracy. The simpler comparisons of rates that are given here weren't tested themselves, and neither they nor the methods' agreement should be read as a forecast of whether or where a film grows. Each surface is one small, ideal patch, which is taken to stay as it is. A rate is that of the most reactive site that was found, however scarce, so a face with few such sites can seem as reactive as one with many. Steps, grain boundaries, dirt, later reactions, the precursor's decomposition in the gas and the growth of nuclei are left out, so a ratio of first steps' rates isn't a film's selectivity. This method's transition states missed our check against measurements: r²SCAN+rVV10 put 18 of 19, mostly of small molecules on silicon and metals, lower against the gas than experiments do, and was off by 0.38 eV on average (76% of their mean size, or 3.7 decades in a rate at 250 °C), and rev-vdW-DF2 by 0.30 eV (59%). A second check judged r²SCAN+rVV10's mean errors by pass marks that we fixed beforehand. Its measurements are mostly of small molecules, and its desorptions mostly of weakly bound ones, near 200 K. The 55 free-energy barriers to desorption from metals were 22% off, mostly too high, which passes, but is no better than guessing one value for all (rev-vdW-DF2 was 30% off, mostly too low, and misses). Without Au and Ag r²SCAN+rVV10's error is 32%, which would miss. The 31 on bare oxides and graphite were 18% off, which passes (rev-vdW-DF2 was 29% off, and misses). The 20 prefactors of desorption were 1.5 decades off, mostly too high, which only just passes, but is no better than guessing one value for all. The 16 free-energy barriers to a first reaction on metals were 26% off, mostly too low, which misses (rev-vdW-DF2 was 26% off, mostly too low, and misses). The 14 free-energy barriers to a layer's decomposition on metals were 51% off, mostly too high, which misses, and is no better than guessing one value for all (rev-vdW-DF2 was 50% off, and misses). The worst was four times too high, in a perfect layer that left its fragments no free site, and 3 more layers gave no value. The 10 chances that a precursor reacts at a collision were 4.2 decades off, too high in 8, which misses, and is no better than guessing one value for all (rev-vdW-DF2 was 4.0 decades off, too high in 8, and misses). About half of those references are our estimates from the dose that saturates a face, whereas the calculation is for its best site. The 12 chances that H₂ or CH₄ reacts at a collision with a metal were 1.6 decades off, too high in 12, which passes (rev-vdW-DF2 was 1.0 decades off, too high in 10, and passes). The 43 full layers' densities were 27% off, which misses. On metals the outcome was right for 42 of 43 molecules that react on heating, and 18 of 27 that leave whole, which misses. Another 5 of its slowest cases hadn't ended. No rate was checked for a precursor of Mo, Ru or Hf, on a native oxide, or for any precursor on a layer. The SiO₂ slab isn't in its lowest form. The values here count from the slab as it was prepared, unless they say otherwise.", "definitions": "Energies are electronic ones, in eV, with no zero-point term. A binding energy, a top and a reaction energy count from the surface and the molecule apart, and are negative where they lie lower. A reaction's top is its highest saddle, or what stands in for one, and its products may lie higher still. Its barrier is that top above the whole molecule's bound state, as it's given. No barrier was searched between that state and the gas or a path's start, so the desorption barrier is taken as the binding's size. A reaction's values are those of the site where its path was followed, and its product may lie lower at another. A table of the fastest reaction's rates takes each method's own fastest at each temperature. But on a layer each reaction's way in from the gas was followed too, and gives the top where it's the harder step. A layer's loss counts from the intact layer, with any co-reactant apart. It's that of one of the better-held molecules, so a weaker one may go sooner, and the last ones later. A method that has no value for it is given r²SCAN+rVV10's in the fates. Those and the uptakes are a freshly dosed layer's, before any co-reactant. A star marks what is bound to the surface, and ·H a molecule or ligand that has taken up a hydrogen.", "rates": {"about": "Rates are by transition-state theory, from each named method's energies on r²SCAN+rVV10's structures, with a value for each temperature. The spread is the range of the methods' logarithms. rev-vdW-DF2 and optB88-vdW are close kin, so their agreement shows little. Gases are ideal, with their translation, rigid rotation, symmetry number and spin. Calculated vibrations are r²SCAN+rVV10's harmonic ones, of the whole molecule and of the surface's light atoms that it engages. A small imaginary one counts as real, and any under 50 cm⁻¹ is raised to that. Estimated vibrations come from a rule of ours, which turns a gas's rigid motions into soft vibrations and is fitted to calculated ones, so their prefactors are only typical ones. On 919 calculated states, most of them outside that fit, it misses the free energy's thermal part by 12% on average (about 13-fold in a rate at 280 °C), and by far more with bulky ligands, so it's shifted to match a like calculated state where there is one. For a bulky precursor that is bonded or reacting on an insulator's layer, that shift instead comes from fits of ours to how tightly its structure is held, made on about 4,000 calculated states. With each face left out in turn, they miss those states' thermal part by 5% on average (about threefold in a rate at 250 °C). They're less sure in the most crowded states, and at a top that is no saddle. On a conductor's layer the same fits are used, and are less sure, since they were made on insulators. They're corrected there by half of their mean miss on the clean face, for that precursor or else for others. Every site is taken to cover 0.2 nm², to match the calculated one, to ignore its neighbours and to trap each molecule that strikes it while it's empty. Desorption follows from that by detailed balance. “At once” marks a constant over kT/h, about 10¹³ s⁻¹, where this theory fails and no spread is given. A reaction's rate is how fast an unreacted site is converted for good, if that were its only reaction. A product can fall back until its by-product leaves, or until a further step uses it up, which is assumed to take a second. Only the time that a site spends unreacted is counted, so a rate can exceed that step's. A layer's group that leaves as a molecule counts as lost only once it's in the gas. An H atom that splits off an arriving molecule on a metal is assumed not to return. The rate includes the wait for a molecule, so it can't exceed the collisions, and methods that all reach that limit may still differ on the barrier. Tunnelling, other conformers and a weakly bound molecule's free gliding are left out, so the spread isn't the whole error. These are single steps on an ideal face, and not rates of growth.", "celsius": [150, 250, 350], "pressures_Pa": {"precursor": 10, "inhibitor": 100, "co-reactant": 100}}, "surfaces": {"Mo(110)": {"is": "bare Mo(110)", "work_function_eV": {"r²SCAN+rVV10": 4.74}}, "SiO₂": {"is": "amorphous SiO₂ with 4.1 OH per nm²", "note": "This is one patch of 1.5 nm² of one glass, whose sites differ from each other and from other patches'. It has strained small rings, and hollows about 5 Å deep.", "slab's_band_edges_from_the_vacuum_eV": {"r²SCAN+rVV10": {"highest_filled": -8.15, "lowest_empty": -1.93}, "HSE06-D3(BJ)": {"highest_filled": -9.09, "lowest_empty": -1.75}}}}, "precursor_on_the_clean_surfaces": {"SiO₂": {"cell": "1.45 nm², 101 atoms before the gas, 1×1 k-points and 540 eV", "whole_molecule": {"held_by": "no bond or hydrogen bond, going by distances", "shortest_distances_Å": {"its Mo to the face's H": 2.83}, "binding_energy_eV": {"r²SCAN+rVV10": -1.25, "rev-vdW-DF2": -1.07, "optB88-vdW": -1.46, "HSE06-D3(BJ)": -1.32, "ωB97M-V": -1.36, "spread": "0.39 eV (31%)"}, "vibrations": "calculated", "desorption": {"log10_prefactor_per_second_at_250_C": 18.4, "log10_rate_constant_per_second": {"r²SCAN+rVV10": [5.3, 7.8, 9.5], "rev-vdW-DF2": [7.4, 9.5, 10.9], "optB88-vdW": [2.8, 5.8, 7.8], "HSE06-D3(BJ)": [4.4, 7.1, 8.9], "ωB97M-V": [4.0, 6.8, 8.6], "spread": [4.6, 3.7, 3.1]}}}, "fastest_reaction_by_r²SCAN+rVV10_at_250_C": {"equation": "O–H* + Mo(PhEt)₂ → O–Mo(PhEt)(PhEt·H)*", "doubts": ["Its top is the highest structure on the lowest way through all that DFT's search calculated, and may be no true saddle.", "Some of these results are doubtful; see the notes after them."], "sort": "addition of the face's O–H to its PhEt ligand and its Mo", "lengths_at_its_top_Å": {"O–H, parting": 2.18, "H–C, forming": 1.13, "Mo–O, forming": 3.33}, "bader_charge_of_the_gas's_atoms_at_its_end_e": 0.81, "reaction_energy_eV": {"r²SCAN+rVV10": -1.13, "rev-vdW-DF2": -1.01, "optB88-vdW": -1.49, "HSE06-D3(BJ)": -1.05, "spread": "0.48 eV (42%)"}, "vibrations": "calculated", "log10_prefactor_per_second_at_250_C": 12.7, "notes_on_the_results": {"doubts": ["An approximate top stands in for its transition state, so its rate is rough. By r²SCAN+rVV10 at 250 °C its product mostly falls back, so its rate rests on the assumed further step, and would be higher if that is quicker.", "Its reaction energy is that of a lower form of the product, to which no way was calculated."]}}, "other_reactions": [{"equation": "Mo(PhEt)₂ → Mo(PhEt)* + PhEt", "doubts": ["Some of these results are doubtful; see the notes after them."], "r²SCAN+rVV10": {"reaction_energy_with_the_by_product_in_the_gas_eV": 1.58}, "notes_on_the_results": {"doubts": ["Its top is a constrained structure, and no saddle."]}}]}}, "inhibitor_on_the_clean_surfaces": {"Mo(110)": {"cell": "1.12 nm², 64 atoms before the gas, 3×3 k-points and 510 eV", "whole_molecule": {"held_by": "1 bond between its N and the face's Mo and 9 bonds between its C and the face's Mo", "shortest_distances_Å": {"its N to the face's Mo": 2.08, "its C to the face's Mo": 2.2}, "its_most_stretched_bond": "C–N, by 6%", "bader_charge_of_the_bound_molecule_e": -1.15, "binding_energy_eV": {"r²SCAN+rVV10": -3.17, "rev-vdW-DF2": -2.86, "optB88-vdW": -2.65, "spread": "0.52 eV (16%)"}, "vibrations": "calculated", "desorption": {"log10_prefactor_per_second_at_250_C": 18.3, "log10_rate_constant_per_second": {"r²SCAN+rVV10": [-19.7, -12.4, -7.5], "rev-vdW-DF2": [-16.0, -9.4, -5.0], "optB88-vdW": [-13.6, -7.4, -3.3], "spread": [6.1, 5.0, 4.2]}}}, "fastest_reaction_by_r²SCAN+rVV10_at_250_C": {"equation": "pyridine → C₅H₄N* + H*, by C–H scission", "doubts": ["Some of these results are doubtful; see the notes after them."], "sort": "scission of one of its C–H bonds", "lengths_at_its_top_Å": {"C–H, parting": 1.66}, "bader_charge_of_the_gas's_atoms_at_its_end_e": -1.78, "barrier_eV": {"r²SCAN+rVV10": 0.82, "rev-vdW-DF2": 0.76, "optB88-vdW": 0.78, "spread": "0.06 eV (7%)"}, "top_eV": {"r²SCAN+rVV10": -2.35, "rev-vdW-DF2": -2.1, "optB88-vdW": -1.87, "spread": "0.48 eV (20%)"}, "reaction_energy_eV": {"r²SCAN+rVV10": -3.29, "rev-vdW-DF2": -2.95, "optB88-vdW": -2.74, "spread": "0.55 eV (17%)"}, "vibrations": "calculated", "log10_prefactor_per_second_at_250_C": 13.4, "notes_on_the_results": {"doubts": ["By r²SCAN+rVV10 at 250 °C its H could return within a second, so its rate holds only if that H is carried off."]}}, "log10_rate_of_the_fastest_reaction_per_site_per_second": {"r²SCAN+rVV10": [4.9, 5.4, 5.4], "rev-vdW-DF2": [5.3, 5.4, 5.4], "optB88-vdW": [5.2, 5.4, 5.4], "spread": [0.4, 0.0, 0.0]}}, "SiO₂": {"cell": "1.45 nm², 101 atoms before the gas, 1×1 k-points and 540 eV", "whole_molecule": {"held_by": "1 hydrogen bond between its N and the face's H", "shortest_distances_Å": {"its N to the face's H": 1.55}, "bader_charge_of_the_bound_molecule_e": 0.1, "binding_energy_eV": {"r²SCAN+rVV10": -1.17, "rev-vdW-DF2": -1.15, "optB88-vdW": -1.32, "HSE06-D3(BJ)": -1.28, "ωB97M-V": -1.12, "spread": "0.20 eV (17%)"}, "vibrations": "calculated", "desorption": {"log10_prefactor_per_second_at_250_C": 16.7, "log10_rate_constant_per_second": {"r²SCAN+rVV10": [3.8, 6.3, 7.9], "rev-vdW-DF2": [4.1, 6.5, 8.1], "optB88-vdW": [2.1, 4.9, 6.8], "HSE06-D3(BJ)": [2.5, 5.3, 7.1], "ωB97M-V": [4.4, 6.7, 8.3], "spread": [2.3, 1.8, 1.5]}}}, "reactions": "None was found, of the sorts that are searched."}}, "inhibitor_layers": {"Mo(110)": {"form": "a layer of C₅H₄N from pyridine, held by N–Mo and C–Mo bonds (pyridine → C₅H₄N* + ½ H₂)", "molecules_in_the_cell": 7, "molecules_per_nm2": 4.6, "height_Å": 5.1, "bonds_to_the_face": {"C–Mo": {"for_each_molecule": 2.7, "mean_Å": 2.32}, "N–Mo": {"for_each_molecule": 2.3, "mean_Å": 2.28}}, "share_of_the_face_hidden_from_above": 0.93, "widest_opening_from_above_Å": 1.1, "widest_opening_with_one_missing_Å": 1.5, "energy_of_adding_the_first_eV": {"r²SCAN+rVV10": -2.46, "rev-vdW-DF2": -2.28, "optB88-vdW": -2.1, "spread": "0.36 eV (15%)"}, "loss_by_H₂": {"equation": "C₅H₄N* + H₂ → pyridine + H*", "doubts": ["Some of these results are doubtful; see the notes after them."], "top_eV": {"rev-vdW-DF2": 0.14, "optB88-vdW": 0.24}, "reaction_energy_with_the_by_product_in_the_gas_eV": {"r²SCAN+rVV10": 0.96, "rev-vdW-DF2": 0.82, "optB88-vdW": 0.85, "spread": "0.14 eV (15%)"}, "vibrations": "calculated", "log10_rate_per_molecule_per_second": {"r²SCAN+rVV10": [-11.6, -5.9, -2.1], "rev-vdW-DF2": [-7.7, -2.7, 0.4], "optB88-vdW": [-7.2, -2.4]}, "notes_on_the_results": {"doubts": ["Its path passes through a minimum at -1.45 eV in r²SCAN+rVV10, and its rate includes the wait there, with another state's vibrations standing in for that minimum's.", "Its saddle is DFT's version of a proposed path's top, and wasn't joined to the reactants and the product, so a higher one may lie on the way.", "The saddle relaxes back to a split H₂, whose energy is known only in r²SCAN+rVV10. The other methods' rates shift that by their median difference in 35 like losses on this face.", "The layer is crowded, in that its weakest molecule gains 1.4 eV less than a lone one in r²SCAN+rVV10. Any one molecule's loss can relieve that, so a fast loss may only thin the layer."]}}}, "SiO₂": {"form": "a layer of whole pyridine molecules (pyridine → pyridine*)", "doubts": ["Some of these results are doubtful; see the notes after them."], "molecules_in_the_cell": 3, "molecules_per_nm2": 2.1, "height_Å": 2.8, "hydrogen_bonds": {"the face's O–H to its N": {"for_each_molecule": 1.0, "mean_Å": 1.63}}, "share_of_the_face_hidden_from_above": 0.55, "widest_opening_from_above_Å": 5.6, "widest_opening_with_one_missing_Å": 5.7, "face's_protons_left_in_the_cell": {"O–H": 6}, "energy_of_adding_the_first_eV": {"r²SCAN+rVV10": -1.17, "rev-vdW-DF2": -1.15, "optB88-vdW": -1.32, "HSE06-D3(BJ)": -1.28, "ωB97M-V": -1.12, "spread": "0.20 eV (17%)"}, "notes_on_the_results": {"doubts": ["By r²SCAN+rVV10 this form wouldn't be taken up in 100 s at 100 Pa and then stay for a second, between 100 and 300 °C, so the layer may not form.", "The layer that we call full hides 55% of the face, not counting the face's own groups, and has an opening 5.6 Å wide. One more molecule can be added, and only our criterion on its energy stops the layer there."]}}}, "precursor_on_a_full_layer": {"Mo(110)": {"cell": "1.54 nm², with 158 atoms in the slab and its layer, 2×2 k-points and a cutoff of 510 eV", "whole_molecule": {"held_by": "no bond or hydrogen bond, going by distances", "shortest_distances_Å": {"its C to an inhibitor's H": 2.56}, "height_of_its_Mo_above_the_undisturbed_layer's_highest_heavy_atom_Å": 3.2, "bader_charge_of_the_bound_molecule_e": 0.01, "binding_energy_eV": {"r²SCAN+rVV10": -0.8, "rev-vdW-DF2": -0.67, "optB88-vdW": -0.98, "spread": "0.31 eV (39%)"}, "vibrations": "estimated", "desorption": {"log10_prefactor_per_second_at_250_C": 18.4, "log10_rate_constant_per_second": {"r²SCAN+rVV10": [10.2, 11.8, 12.9], "rev-vdW-DF2": [11.8, "at once", "at once"], "optB88-vdW": [8.1, 10.1, 11.4], "spread": [3.7, null, null]}}}, "fastest_reaction_by_r²SCAN+rVV10_at_250_C": {"equation": "Mo(PhEt)₂ → C₁₆H₁₉Mo* + H*, by C–H scission", "doubts": ["Some of these results are doubtful; see the notes after them."], "sort": "scission of one of its C–H bonds", "lengths_at_its_top_Å": {"C–H, parting": 1.63}, "barrier_eV": {"r²SCAN+rVV10": 2.04, "rev-vdW-DF2": 2.01, "optB88-vdW": 2.11, "spread": "0.10 eV (5%)"}, "reaction_energy_eV": {"r²SCAN+rVV10": 0.6, "rev-vdW-DF2": 0.79, "optB88-vdW": 0.56, "spread": "0.23 eV (38%)"}, "vibrations": "estimated", "log10_prefactor_per_second_at_250_C": 12.0, "notes_on_the_results": {"doubts": ["By r²SCAN+rVV10 at 250 °C its H could return within a second, so its rate holds only if that H is carried off."]}}, "log10_rate_of_the_fastest_reaction_per_site_per_second": {"r²SCAN+rVV10": [-15.7, -13.2, -11.5], "rev-vdW-DF2": [-16.9, -14.2, -12.3], "optB88-vdW": [-14.5, -12.2, -10.6], "spread": [2.4, 2.0, 1.7]}}, "SiO₂": "It wasn't calculated, since this layer isn't shown to stay at any of these temperatures, by any of the methods."}, "precursor_on_a_layer_with_one_molecule_missing": {"Mo(110)": {"cell": "1.54 nm², with 148 atoms in the slab and its layer, 2×2 k-points and a cutoff of 510 eV", "not_searched": ["No attack on the inhibitor was searched, since none of the usual sorts suits it and this precursor."], "whole_molecule": {"held_by": "no bond or hydrogen bond, going by distances", "shortest_distances_Å": {"its H to an inhibitor's H": 2.21}, "height_of_its_Mo_above_the_undisturbed_layer's_highest_heavy_atom_Å": 3.9, "bader_charge_of_the_bound_molecule_e": 0.0, "binding_energy_eV": {"r²SCAN+rVV10": -0.71, "rev-vdW-DF2": -0.53, "optB88-vdW": -0.81, "spread": "0.28 eV (39%)"}, "vibrations": "estimated", "desorption": {"log10_prefactor_per_second_at_250_C": 18.4, "log10_rate_constant_per_second": {"r²SCAN+rVV10": [11.3, 12.7, "at once"], "rev-vdW-DF2": ["at once", "at once", "at once"], "optB88-vdW": [10.2, 11.8, 12.8]}}}, "fastest_reaction_by_r²SCAN+rVV10_at_250_C": {"equation": "Mo(PhEt)₂ → C₁₆H₁₉Mo* + H*, by C–H scission", "sort": "scission of one of its C–H bonds", "lengths_at_its_top_Å": {"C–H, parting": 1.48}, "reaction_energy_eV": {"rev-vdW-DF2": -0.02, "optB88-vdW": -0.26}, "vibrations": "estimated", "log10_prefactor_per_second_at_250_C": 12.2}}, "SiO₂": "It wasn't calculated, since this layer isn't shown to stay at any of these temperatures, by any of the methods."}, "comparison": {"about": "These are calculated steps on ideal slabs, and no forecast of whether or where a film grows, even where the methods agree. A rule that we built on such steps called 22 of 50 published cases of selective deposition rightly (44%), where always saying “no selectivity” gets 25. What follows comes from the same states as the rates above. The precursor's uptake is how often an empty site gains it for at least a second. Where the bound molecule stays that long, every collision is assumed to count, less any that a calculated saddle before that state turns back. Otherwise it's the collisions times the chance of its likeliest reaction that leaves its central atom there. It has a range where a product can fall back or carry that atom off, or where the whole molecule, if it ignored its neighbours, would fill most sites but leaves within a second, as the further step that uses that state up takes a second or no time. Where r²SCAN+rVV10 has a by-product leave within that second, its calculated exit is the further step, and gives no range. By our own criterion the inhibitor stays where a lone molecule takes the layer's form within 100 s at 100 Pa, and then can't return to the gas within a second. A form that loses an H to a metal, or an acidic one to a bare metallic nitride's N or a metal's adsorbed O (whose hop to the metal is assumed), stays instead unless it's over 0.2 eV uphill in free energy, with that H adsorbed or gone as H₂ at 0.1 Pa, and always where we lack the H's energy. The layer is then taken to be complete, unless heat removes one of its molecules, or takes one over the top of a scission on a metal (other than a β hydrogen's), within a second, which may only thin it, and the precursor then has no rate. Nor has it where a form that wouldn't last crosses such a top, or loses one of two fragments other than H, sooner than it returns to the gas. Otherwise, where no form stays the surface is taken to be clean, though a few molecules may still break there, and where only another form does, whose layer wasn't calculated, the precursor has no rate. A layer is full by our own cut-off on what a further molecule gains, and a missing molecule's site is as it was before the inhibitor came. Further bonds, cross-links and reactions of a molecule's leftover ligands are left out, and only a few sorts of loss were searched. A form that has given off a by-product is assumed not to return, though on a hydroxylated oxide it might, by taking a neighbouring OH's proton.", "the_inhibitor's_fate": {"Mo(110)": {"note": "These leave out its decomposition, which has no calculated rate.", "r²SCAN+rVV10": ["stays unless it decomposes", "stays unless it decomposes", "stays unless it decomposes"], "rev-vdW-DF2": ["stays unless it decomposes", "stays unless it decomposes", "stays unless it decomposes"], "optB88-vdW": ["stays unless it decomposes", "stays unless it decomposes", "stays unless it decomposes"]}, "SiO₂": {"r²SCAN+rVV10": ["doesn't stay", "doesn't stay", "doesn't stay"], "rev-vdW-DF2": ["doesn't stay", "doesn't stay", "doesn't stay"], "optB88-vdW": ["doesn't stay", "doesn't stay", "doesn't stay"], "HSE06-D3(BJ)": ["doesn't stay", "doesn't stay", "doesn't stay"], "ωB97M-V": ["doesn't stay", "doesn't stay", "doesn't stay"]}}, "log10_of_the_precursor's_uptake_on_Mo(110)_over_that_on_SiO₂": {"without the inhibitor": {"r²SCAN+rVV10": ["5.9 to 7.4", "5.9 to 9.7", "5.9 to 11.3"], "rev-vdW-DF2": ["6.5 to 8.9", "6.4 to 10.9", "6.3 to 12.3"], "optB88-vdW": ["0.0 to 3.2", "2.0 to 6.3", "2.6 to 8.4"], "spread": [6.5, 4.6, 3.9]}}, "at_250_C": {"the inhibitor": "By r²SCAN+rVV10, on Mo(110) the inhibitor stays unless it decomposes, and on SiO₂ it doesn't stay. On Mo(110) no rate is given for the layer's loss by heat. The film's own surface is like Mo(110), so in this model further doses of the inhibitor would fare on the film as they do there.", "without the inhibitor": "By r²SCAN+rVV10, on Mo(110) the precursor binds by 4.0 eV and stays, and is assumed to be taken up at every collision, which is an upper limit, as any barrier on its way in is left out. On Mo(110) its bound state already has a bond far longer than in the gas, and so is partly reacted. On SiO₂ the precursor is taken up by reacting (O–H* + Mo(PhEt)₂ → O–Mo(PhEt)(PhEt·H)*), at very roughly 10^-6 s⁻¹, or at very roughly 10^-2 s⁻¹ if that product, which can fall back, is used up at once. On SiO₂ the top is approximate, so the rate is rough. On SiO₂ that reaction may have an easier way than the one that is given, so the rate may be too low. Its calculated uptake is at least tenfold faster on Mo(110) by all 3 methods."}}}